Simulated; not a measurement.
{"formula": "Mg2In3Sn3", "space_group": "Pmmm", "property": "Bader charges", "method": {"name": "r²SCAN, with Bader's analysis of the density", "program": "our DFT code", "known_error": "In our tests on over 100 crystals, our DFT code's and VASP's mean charges of an element differed by 0.01 e in the median, and by about 0.3 e at most, in perchlorates, where our DFT code's match a calculation with all the electrons."}, "notes": ["Sites are numbered by element in the order of the structure's list, and are given only where an element's atoms differ by 0.05 e or more.", "A Bader charge is not an oxidation state: in a salt it's usually smaller, and in an alloy it also counts how the atoms share the space.", "Our own script averages the atoms' charges, and gives any maximum of the density on a bond between two like atoms of a non-metal or metalloid to those atoms.", "Electrons between the atoms, as in an electride, count as an atom's unless the density has a maximum there.", "The values leave out spin–orbit coupling.", "The remaining notes are on the crystal's structure and ground state.", "r²SCAN puts grey tin, the reference for Sn, about 0.1 eV per atom too far below white tin, the metal (against the real difference in Mehl et al., arXiv:2010.07168). So a metal's formation energy can be about 0.1 eV too high for each Sn atom, as our fit to measured intermetallics also finds, with a wide scatter. That changes its energy above the hull only where elemental Sn is a competing phase."], "values": {"mean_charges_e": {"Mg": 1.45, "In": -0.22, "Sn": -0.75}, "charges_of_unlike_sites_e": {"In1": -0.27, "In2": -0.19, "Sn1": -0.94, "Sn2": -0.84, "Sn3": -0.47}, "mean_basin_volumes_Å3": {"Mg": 8.5, "In": 27.5, "Sn": 33.5}}, "structure": {"cell": {"a": 4.48, "b": 5.054, "c": 8.83}, "sites": [["Mg", "2q", 0, 0, 0.2495], ["In", "1e", 0, 0.5, 0], ["In", "2t", 0.5, 0.5, 0.2479], ["Sn", "1b", 0.5, 0, 0], ["Sn", "1d", 0.5, 0, 0.5], ["Sn", "1g", 0, 0.5, 0.5]], "relaxed_in": "r²SCAN", "starting_structure": "a calculated one from the Alexandria database"}, "ground_state": {"method": "r²SCAN", "program": "our DFT code", "energy_above_hull_meV_per_atom": 106, "magnetic_order": "none"}, "run_times": {"this_property": ["Our DFT code, r²SCAN single point with Bader charges (8 atoms, 432 k-points): 27 s on 4 vCPUs (AMD EPYC)."]}}